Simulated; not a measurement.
{"formula": "Ti3Te", "space_group": "P2_1/m", "property": "relaxed structure and formation energy", "method": {"name": "r²SCAN", "program": "dft", "known_error": "On compounds other than oxides and halides in our tests, it missed measured formation enthalpies by 0.06 eV per atom and volumes by 1.6% on average. Its competing phases and elements may have used any of our builds. Put on one zero, their energies agreed within 0.13 meV per atom in nine of ten, but about one magnetic run in fifty ended in another state."}, "notes": ["A learned potential took the relaxation's first steps, and DFT finished it. No distortion of lower symmetry was looked for, except any that an order of spins or orbitals brings, so the crystal may be unstable against one.", "The values with spin–orbit coupling rest on a further run, with no atom moved and the spins started along c. All the others leave it out.", "The hull is built from a list of measured and predicted phases of these elements, in the same method. Most of those were relaxed by a learned potential and then loosely by DFT, which in a few left the potential's cell as it was.", "In our tests the cohesive energies of 22 transition metals missed by 0.4 eV per atom on average, and a compound carries its elements' errors in proportion.", "The states at the Fermi level are averaged over about 0.1 eV.", "A label such as Ti1 counts that element's sites, in the structure's order.", "The formation energy is relative to ω-Ti (lower in r²SCAN than its usual form) and trigonal Te."], "caution": "Some of these results are doubtful; see the notes after them.", "values": {"formation_energy_eV_per_atom": -0.376, "energy_above_hull_meV_per_atom": 67, "cohesive_energy_eV_per_atom": 4.46, "band_gap_eV": 0.0, "states_at_fermi_level_per_eV_per_atom": 0.63, "unenhanced_sommerfeld_coefficient_mJ_per_K2_per_mol_of_atoms": 1.48, "density_g_per_cm3": 6.02, "volume_Å3_per_atom": 18.7, "magnetic_order": "antiferromagnetic", "kind_of_order_is_decided_in_this_method": true, "net_moment_μB_per_formula_unit": 0.0, "formation_energy_with_spin_orbit_eV_per_atom": -0.371, "band_gap_with_spin_orbit_eV": 0.0, "states_at_fermi_level_with_spin_orbit_per_eV_per_atom": 0.63, "dimensions_of_bonding": 3, "is_polar": false, "nearest_neighbours_Å": {"Ti–Ti": 2.77, "Ti–Te": 2.8}, "neighbours": {"Ti1": "9 Ti at 2.77 to 3.36 Å and 2 Te at 2.84 Å [1 more Te at 3.77 Å]", "Ti2": "4 Te (2 at 2.83, 1 at 2.91 and 1 at 3.34 Å) and 8 Ti at 2.83 to 3.44 Å", "Ti3": "3 Te (2 at 2.80 and 1 at 2.95 Å) and 9 Ti at 2.82 to 3.44 Å", "Te": "9 Ti (8 at 2.80 to 2.95 and 1 at 3.34 Å)"}, "lowest_mixture_of_other_formulas": [{"formula": "Ti5Te4", "space_group": "I4/m", "share_of_atoms": 0.562, "formation_energy_eV_per_atom": -0.788, "structure_is_from": "the Materials Project"}, {"formula": "Ti", "share_of_atoms": 0.438}], "energy_above_that_mixture_meV_per_atom": 67}, "structure": {"cell": {"a": 6.202, "b": 3.605, "c": 7.113, "beta": 109.85}, "sites": [["Ti", "2e", 0.0632, 0.25, 0.3805], ["Ti", "2e", 0.2975, 0.25, 0.8815], ["Ti", "2e", 0.6024, 0.25, 0.3852], ["Te", "2e", 0.7411, 0.25, 0.825]], "relaxed_in": "r²SCAN", "before_relaxation": {"source": "a calculated one from the Alexandria database", "space_group": "P2_1/m", "cell": {"a": 6.178, "b": 3.608, "c": 7.119, "beta": 109.65}, "sites": [["Ti", "2e", 0.0619, 0.25, 0.3822], ["Ti", "2e", 0.2974, 0.25, 0.8813], ["Ti", "2e", 0.6028, 0.25, 0.3835], ["Te", "2e", 0.7449, 0.25, 0.8257]]}}, "notes_on_the_results": {"notes": ["Through its 2 Te, Ti1 shares edges with 2 Ti, and corners with 12 Ti (Ti–Te–Ti 57 to 160°). Through its 4 Te, Ti2 shares edges with 6 Ti, and corners with 20 Ti (Ti–Te–Ti 57 to 166°). Through its 3 Te, Ti3 shares edges with 4 Ti, and corners with 16 Ti (Ti–Te–Ti 58 to 136°).", "Another structure of this formula, one built by analogy with a form of Zr₃Te, in space group I-4, lies 43 meV per atom below the crystal. That structure has a formation energy of −0.419 eV per atom and 18.4 Å³ per atom, and is listed with 16 atoms in its primitive cell. On its own mesh of k-points, that structure's gap is zero in r²SCAN (a full calculation may find another magnetic order, and a gap that differs by about 1 eV).", "Only some starts reach its moments, and DFT often gives such a metal moments that the real one lacks, so this one's may not be real."]}, "run_times": {"relaxation_and_ground_state": ["The learned potential PET-MAD, first guess at the structure, which DFT may not use (8 atoms): 14 s on 4 vCPUs (AMD EPYC).", "r²SCAN single point, 6 runs (8 atoms): from 15 s (280 k-points, light settings) to 28 s (60 k-points, spin-polarised) on 4 vCPUs (AMD EPYC), summing to 2.0 min.", "r²SCAN single point, 12 runs: from 11 s (8 atoms, 280 k-points, spin-polarised, light settings) to 40 s (16 atoms, 160 k-points, spin-polarised, light settings) on 16 vCPUs (AMD EPYC), summing to 4.4 min.", "r²SCAN relaxation, 4 runs (8 atoms): from 12 s (270 k-points, 7 steps) to 57 s (588 k-points, spin-polarised, 5 steps) on 16 vCPUs (AMD EPYC), summing to 2.0 min.", "r²SCAN single point with band energies (8 atoms, 588 k-points, bands at 401 k-points, spin-polarised): 55 s on 16 vCPUs (AMD EPYC).", "r²SCAN single point with density of states (8 atoms, 128 k-points, 1,024-point k-mesh for the density of states, spin-polarised): 21 s on 16 vCPUs (AMD EPYC).", "r²SCAN+SOC single point with density of states (8 atoms, 128 k-points, 1,024-point k-mesh for the density of states): 4.5 min on 16 vCPUs (AMD EPYC).", "Together these used 3.4 vCPU-hours."]}}